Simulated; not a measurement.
{"formula": "Rh2GaSn", "space_group": "P4/mmm", "property": "electric field gradients and quadrupole couplings", "method": {"name": "r²SCAN", "program": "dft", "known_error": "In our tests on 74 crystals, 83 quadrupole couplings of various elements lay typically 10% from the measured ones, and within 25% four times in five, though small ones can be far off."}, "notes": ["The gradients are for atoms at rest. Vzz is the tensor's principal value of largest size. A coupling is the size of eQVzz/h, for the isotope's tabulated quadrupole moment Q (Stone, IAEA, INDC(NDS)-0833, 2021).", "Spin–orbit coupling is left out, which can move the gradients at and beside Sn. In our tests it moved some heavy elements' by next to nothing, and Bi's in Bi₂Se₃ by over half."], "caution": "Some of these results are doubtful; see the notes after them.", "structure": {"cell": {"a": 3.007, "c": 6.75}, "sites": [["Rh", "2g", 0, 0, 0.2267], ["Ga", "1c", 0.5, 0.5, 0], ["Sn", "1d", 0.5, 0.5, 0.5]], "relaxed_in": "r²SCAN", "starting_structure": "a calculated one from the Alexandria database"}, "values": {"sites": {"Rh": {"Vzz_1e21_V_per_m2": 0.45, "asymmetry": 0.0}, "Ga": {"Vzz_1e21_V_per_m2": -0.54, "asymmetry": 0.0, "Vzz_axis": "along c", "isotope": "69Ga", "quadrupole_coupling_size_MHz": 2.24, "highest_NQR_line_MHz": 1.12}, "Sn": {"Vzz_1e21_V_per_m2": -11.0, "asymmetry": 0.0}}}, "ground_state": {"method": "r²SCAN", "program": "dft", "energy_above_hull_meV_per_atom": 117, "magnetic_order": "none"}, "notes_on_the_results": {"notes": ["By Löwdin's projections, Ga's p orbital along the axis of Vzz holds 0.74 electrons, and the two across it 0.71 each on average. These counts move charge from anions to cations, so they compare only between sites with like neighbours, and to about 0.03 electron. In our tests an imbalance of under 0.2 electron followed the gradient poorly.", "At Rh and Sn, a coarser mesh of k-points may change the gradient by up to a quarter, or by 0.04 × 10²¹ V/m² where it is small."]}, "run_times": {"this_property": ["r²SCAN single point with electric field gradients (4 atoms, 16,038 k-points): 9 s on 16 vCPUs (AMD EPYC).", "r²SCAN single point with electric field gradients (4 atoms, 6,272 k-points): 51 s on 4 vCPUs (Intel Xeon).", "r²SCAN single point (4 atoms, 3,388 k-points): 18 s on 4 vCPUs (AMD EPYC).", "Together these used 7.0 vCPU-minutes."]}}